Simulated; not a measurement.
{"formula": "LaFe4Sb12", "space_group": "Im-3", "property": "relaxed structure and ground state", "method": {"name": "revPBE+D3", "program": "dft", "in_general": "The crystal is relaxed with density functional theory in a plane-wave PAW code, using revPBE+D3, with spin. That is revPBE, a GGA functional, with the D3(BJ) correction for dispersion forces. DFT starts from a learned potential's guess (PET-MAD or PET-OMat) where that lies near the starting structure, and from the starting structure too where the guess goes far. A few collinear magnetic orders are tried wherever a moment survives, and the relaxation keeps the starting symmetry unless such an order lowers it. All this is at 0 K, for perfectly ordered crystals, without zero-point energy, spin–orbit coupling or a Hubbard U."}, "caution": "Some of these results are doubtful; see the notes after them.", "structure": {"cell": {"a": 9.012}, "sites": [["La", "2a", 0, 0, 0], ["Fe", "8c", 0.25, 0.25, 0.25], ["Sb", "24g", 0, 0.1626, 0.3366]], "relaxed_in": "revPBE+D3", "starting_structure": "a calculated one from the Materials Project", "before_relaxation": {"space_group": "Im-3", "cell": {"a": 9.139}, "sites": [["La", "2a", 0, 0, 0], ["Fe", "8c", 0.25, 0.25, 0.25], ["Sb", "24g", 0, 0.1626, 0.3357]]}}, "values": {"volume_Å3_per_atom": 21.53, "density_g_per_cm3": 8.27, "formation_energy_eV_per_atom": -0.316, "band_gap_eV": 0.0, "magnetic_order": "ferromagnetic", "net_spin_moment_μB_per_formula_unit": 0.93, "largest_atomic_spin_moment_μB": 0.28}, "notes_on_the_results": {"notes": ["Relaxed LaFe₄Sb₁₂: space group Im-3, 17 atoms in the primitive cell, 21.53 Å³ per atom, 8.27 g/cm³", "Neighbours: La has 12 Sb at 3.37 Å [distorted icosahedron]. Fe has 6 Sb at 2.51 Å [octahedron, angles 85 to 95°]. Sb has 2 Fe at 2.51 Å (128° apart), 2 Sb at 2.93 and 2.95 Å and 1 La at 3.37 Å. The shortest La–Fe distance is 3.90 Å.", "Formation energy: −0.316 eV per atom, from double hcp La (space group P6_3/mmc), ferromagnetic bcc Fe (space group Im-3m) and rhombohedral Sb (space group R-3m).", "Magnetism: ferromagnetic, with a net moment of 0.93 μB per formula unit (μ₀M = 0.030 T). The moments within atomic spheres, whose radii are about 0.4 of each atom's shortest bond and so grow with it, are La −0.05, Fe 0.28 μB. DFT often gives a metal weak moments that the real one lacks, so these may not be real.", "This is the lowest state found from ten collinear starts. On the structure relaxed from parallel spins, rougher runs with fewer k-points give the states these energies in meV per Fe: parallel, 0; no moments, +4.7. With the full k-points, and relaxed only where that promised a gain, the best other state lies 4.6 meV per Fe higher.", "Band gap (revPBE+D3): none, so it is a metal. Its Fermi level lies about 0.3 eV below a gap of about 0.5 eV, with 1 hole between them for every 17 atoms. The density of states at the Fermi level, averaged over about 0.1 eV, is 0.63 per eV per atom. Its spin polarisation is 85%, in favour of the minority spin. It isn't a half-metal: the majority spin has a gap of 0.66 eV, but the Fermi level lies 0.15 eV below it."]}, "run_times": {"this_calculation": ["revPBE+D3 single point, 8 runs (17 atoms): from 6 s (5×5×5 k-mesh, light settings) to 23 s (256 k-points, spin-polarised) on 4 vCPUs (AMD EPYC), summing to 1.9 min.", "revPBE+D3 single point, 7 runs (spin-polarised, light settings): from 8 s (34 atoms, 54 k-points) to 2.1 min (17 atoms, 5×5×5 k-mesh) on 16 vCPUs, summing to 3.6 min.", "revPBE+D3 relaxation (17 atoms, 5×5×5 k-mesh, spin-polarised, 5 steps): 9 s on 16 vCPUs (AMD EPYC).", "revPBE+D3 single point with band energies, 3 runs (17 atoms, 256 k-points, spin-polarised): from 14 s (bands at 59 k-points) to 87 s (bands at 51 k-points) on 16 vCPUs, summing to 1.9 min.", "s-dftd3, D3 dispersion energies at several volumes (17 atoms): 1 s on 4 vCPUs (AMD EPYC).", "Together these used 99 vCPU-minutes."]}}